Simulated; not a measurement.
{"property": "XPS core-level shifts at a defect", "host": "zinc-blende ZnS", "formula": "ZnS", "space_group": "F-43m", "defect": "P on a site of S", "symbol": "P_S(+3)", "charge": 3, "series": ["Core-level shifts of P in zinc-blende ZnS", "Core-level shifts of the host's atoms around a guest on a site of S in zinc-blende ZnS"], "method": "Every value is calculated by DFT, and not measured, in the plane-wave PAW program VASP 6.6.1. The cell has 216 sites, on a lattice from r²SCAN in our DFT code, with one mean-value k-point, a cutoff of 320 eV, a finer grid for the density than usual and the PAW files P_GW, S_GW and Zn. The start is the lowest state of this charge in an earlier search of many sites, shapes and spins, in r²SCAN and HSE06. Its relaxation is in the meta-GGA r²SCAN, as a closed shell. That state's bonds, charges and core levels are used to choose at most three atoms, within 5.5 Å of the defect. On that structure, r²SCAN, the screened hybrid HSE06 and the GGA PBEsol give each one's binding energy as the difference of two total energies (ΔSCF), without and with a whole core hole. Its electron leaves the cell, the valence electrons relax, and the atoms and the other core electrons are held. The hole has no spin, and there is no spin–orbit coupling. Such an energy holds a constant of the PAW file, so only its shift is given, from a reference in the same supercell. Our own code aligns each cell with the perfect one by its far atoms' core levels, and takes out the potential of a charged defect's images, as Kumagai and Oba's point charges (Phys. Rev. B 89, 195205) in the crystal's calculated static permittivity. Bader charges are from critic2, with the smooth valence density summed in the whole density's basins, so they can differ from all-electron ones. The warm-ups start from neutral atoms' density, which in a charged cell draws a harmless warning from VASP's mixer (BRMIX).", "definitions": "A positive shift is to a higher binding energy. It's that between two peaks of one sample, with one Fermi level, in the limit of few defects. A defect that moves the Fermi level also moves all the peaks together, which isn't counted. A charged defect's own potential is counted, with no screening by free carriers or by a nearby defect of the other sign. The initial-state part is from the Kohn–Sham core level in the ground state, and the screening part is the rest, which is negative where the electrons screen the hole better than at the reference. The final state is the one that an SCF with a closed shell reached, and there are no satellites, widths or intensities. Few atoms lie beside a dilute defect, so a shift doesn't show that its peak could be seen. A small v is a vacancy.", "lab_check": "This method missed its lab check, whose mark was a mean miss of 25%. On 36 shifts of a host's atom with one or two known bonds changed, r²SCAN's mean miss was 0.63 eV, or 56% of the measured shifts' mean size (59% in HSE06 and 52% in PBEsol). Of the 34 that were measured at 0.3 eV or more, it gave 33 the right sign and 1 almost no shift, but it gave the smaller shift of Si–H in silicon the wrong sign. All are lines of O, C, Si, Ge or As, so no metal's line was checked, and none was measured at a lone defect in a bulk crystal. They are of the same bond at a surface, at an interface or in a film, where its strain, screening and charge differ. Our shift was too large in 13 of the 14 where our defect was charged (mostly O–H), and too small in 15 of the 22 where it was neutral. On 6 shifts between two forms of a guest, mostly in heavily doped or implanted samples, r²SCAN's mean miss was 2.55 eV (89%), with every sign right. Most of that miss is from two shifts in SiO₂ between forms of opposite charge, which it made about 2.5 times too large.", "known_error": "In our tests in r²SCAN, a cell about twice as large moved 35 shifts at 16 charged defects by a mean 0.02 eV (1.5% of their mean size) and at most 0.08, and 12 shifts at 6 neutral ones by a mean 0.04 eV (6%) and at most 0.15, at a deep defect in silicon. A cutoff of 600 eV with harder PAW files for the light elements moved 20 shifts by a mean 0.01 eV (0.7%). Like atoms' core levels in the perfect cells differ by up to 0.04 eV, and mostly by under 0.01, so a shift of under 0.1 eV means little. Searching 47 defects again, with three times the random moves, found a state that was over 0.1 eV lower at 5 of their 154 stable charges (3%), all in oxides.", "notes": ["In our tests on a few gas molecules, the frozen core of this PAW file for P made P 2p shifts about 8% larger than all-electron ΔSCF's in PySCF.", "In our tests on a few gas molecules, the frozen core of this PAW file for S made S 2p shifts about 6% larger than all-electron ΔSCF's in PySCF."], "lines": [{"line": "P 2p", "atom": "P1", "which": "the defect's own P", "neighbours_in_r²SCAN": "2 S at 2.17 to 2.18 Å and 2 Zn at 2.35 to 2.47 Å", "Bader_charge_in_r²SCAN_e": 0.18, "against": "the line of P_S(-1) in the same crystal", "shift_eV": {"r²SCAN": 4.62, "HSE06": 4.83, "PBEsol": 4.24}, "agreement_between_methods": "The three methods agree on the sign. They span 0.59 eV, or 13% of their mean size.", "parts_in_r²SCAN_eV": {"initial_state": 4.57, "screening": 0.05}, "alignment_and_images_included_in_r²SCAN_eV": 1.11, "reference_sites_in_r²SCAN": [{"neighbours": "4 Zn at 2.26 Å", "Bader_charge_e": -0.86}]}, {"line": "Zn 2p", "atom": "Zn4", "which": "the Zn whose bonds the defect changes most, or one of several such, which is on or near a site of its own, 2.4 Å from the nearest part of the defect", "neighbours_in_r²SCAN": "3 S at 2.20 to 2.61 Å and 1 P at 2.35 Å", "Bader_charge_in_r²SCAN_e": 0.86, "against": "the line of Zn in the perfect crystal", "shift_eV": {"r²SCAN": 1.5, "HSE06": 1.56, "PBEsol": 1.41}, "agreement_between_methods": "The three methods agree on the sign. They span 0.15 eV, or 10% of their mean size.", "parts_in_r²SCAN_eV": {"initial_state": 1.71, "screening": -0.21}, "alignment_and_images_included_in_r²SCAN_eV": 0.81, "reference_sites_in_r²SCAN": [{"neighbours": "4 S at 2.33 Å", "Bader_charge_e": 0.94}]}, {"line": "S 2p", "atom": "S2", "which": "the S whose bonds the defect changes most, or one of several such, which is on or near a site of its own, 2.2 Å from the nearest part of the defect", "neighbours_in_r²SCAN": "1 P at 2.17 Å and 3 Zn at 2.31 to 2.53 Å", "Bader_charge_in_r²SCAN_e": -0.79, "against": "the line of S in the perfect crystal", "shift_eV": {"r²SCAN": 2.07, "HSE06": 2.17, "PBEsol": 1.91}, "agreement_between_methods": "The three methods agree on the sign. They span 0.26 eV, or 13% of their mean size.", "parts_in_r²SCAN_eV": {"initial_state": 2.22, "screening": -0.15}, "alignment_and_images_included_in_r²SCAN_eV": 0.81, "reference_sites_in_r²SCAN": [{"neighbours": "4 Zn at 2.33 Å", "Bader_charge_e": -0.94}]}], "structure_in_r²SCAN": {"shape": "One P lies between the sites, with 2 S at 2.17 to 2.18 Å and 2 Zn at 2.35 to 2.47 Å. A 4-fold site of S is empty, 1.48 Å from the P. Of the host's other atoms, these have drawn apart: Zn–S from 2.33 to 3.13 Å and Zn–S from 2.33 to 3.64 Å.", "largest_force_eV_per_Å": 0.03, "triplet_above_the_closed_shell_at_this_structure_and_k_point_eV": 2.08, "nearest_and_most_shifted_atoms": {"columns": "atom, x, y and z (Å from the defect's middle), Bader charge (e), and initial-state shift (eV; P 2p, S 2p and Zn 2p) from its own site in the perfect crystal, or for one of the defect's own atoms from its reference", "rows": ["P1 -0.479 0.273 -0.496 +0.18 +4.57", "S2 -1.654 1.926 0.274 -0.79 +2.22", "S3 -1.829 -0.089 -2.167 -0.79 +1.86", "Zn4 -0.946 -2.027 -0.661 +0.86 +1.71", "Zn5 1.723 1.216 -1.106 +0.88 +1.17", "Zn6 2.132 -1.947 2.170 +0.91 +1.54", "Zn7 -1.094 1.291 2.424 +0.91 +1.89", "Zn8 -3.615 0.986 -0.937 +0.95 +1.40", "S9 0.571 2.659 -2.479 -0.93 +0.77", "Zn10 -0.724 1.279 -3.796 +0.94 +1.01", "Zn11 -0.696 3.878 -1.012 +0.94 +1.12", "S12 3.060 2.362 0.438 -0.93 +0.98", "S13 0.484 -2.966 -2.149 -0.91 +1.14", "S14 3.133 -0.250 -2.200 -0.93 +0.90", "S15 3.182 -2.977 0.472 -0.92 +1.04", "S16 3.176 -0.248 3.207 -0.92 +1.05", "S17 -2.284 -0.354 3.297 -0.91 +1.24", "Zn18 -3.789 -1.904 -3.794 +0.92 +1.38"]}, "references": {"P_S(-1)": "One P lies on a 4-fold site of S, with 4 Zn at 2.26 Å."}, "primitive_cell_Å": ["2.6951 -2.6951 0.0000", "-2.6951 0.0000 -2.6951", "2.6951 2.6951 0.0000"], "supercell_matrix": [[-3, 0, 3], [-3, 0, -3], [-3, -6, -3]], "nearest_image_Å": 16.2}, "run_times": ["r²SCAN relaxation in VASP, with core levels and a triplet's single point, 2 runs (216 atoms): 1,720 to 2,174 s each on 16 vCPUs (AMD EPYC).", "r²SCAN relaxation of the perfect cell in VASP, with core levels (216 atoms): 794 s on 16 vCPUs (Intel Xeon).", "r²SCAN single point in VASP, and its Bader charges in critic2, 3 runs (216 atoms): 993 to 1,267 s each on 16 vCPUs (AMD EPYC, Intel Xeon).", "r²SCAN single points without a core hole and with each, in VASP, from a semilocal warm-up, 4 runs (216 atoms): 1,336 to 5,127 s each on 16 vCPUs (AMD EPYC, Intel Xeon).", "HSE06 single point without a core hole, in VASP, from a semilocal warm-up, 3 runs (216 atoms): 3,173 to 6,604 s each on 16 vCPUs (AMD EPYC, Intel Xeon).", "HSE06 single point with a core hole, in VASP, from a semilocal warm-up, 6 runs (216 atoms): 3,079 to 6,360 s each on 16 vCPUs (AMD EPYC, Intel Xeon).", "PBEsol single points without a core hole and with each, in VASP, from a semilocal warm-up, 4 runs (216 atoms): 1,119 to 2,075 s each on 16 vCPUs (AMD EPYC, Intel Xeon).", "PBEsol single point without a core hole, in VASP, from a semilocal warm-up (216 atoms): 475 s on 16 vCPUs (AMD EPYC)."]}